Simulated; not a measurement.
{"what": "The least recoil energy that knocks O off a surface, as in sputtering and in the ion step of plasma atomic layer etching", "surface": "fluorinated bixbyite In₂O₃(111), with 10.1 F per nm²", "kick": "It's given to the O atom, along the outward normal.", "series": "Other records change the material, its ending, the modifier, its coverage, the kicked atoms or the angle.", "method": "Born–Oppenheimer molecular dynamics in plane-wave PAW DFT, with r²SCAN in VASP, a cutoff of 400 eV and no dipole correction. It has Γ alone, Gaussian smearing of 0.08 eV, whose free energy it follows, and the PAW files F, In_d and O.", "search": "The kicked atoms are given one common velocity, and the rest start still, at 0 K. Velocity Verlet moves them on VASP's forces, with no thermostat and a time step that keeps each move under about 0.1 Å. As bonds stretch, the electrons are solved again from spin-polarised starts, and a lower state is taken. A trial near the threshold then goes back to about where that state became the lower. The energy that it still gains is added to the outward motion of the kicked atoms and their ligands. A trial ends once the leading atom has turned back, or has come clear, with whatever it carries, by 2.5 Å more than the covalent radii's sum and at least 4 Å, or by 0.8 Å less once it's over the whole slab and pulled by under 0.2 eV/Å. One that does neither in 1.6 ps or 700 steps, or that nears the slab's next image, counts as not leaving. One that is clear counts as leaving if it has energy to spare. That is its kinetic energy along the normal, less the binding that remains and the numerical drift of the total energy, of which a hot molecule, or one with atoms that weren't kicked, is charged only its rise's share. The binding comes from the slab and the fragment calculated apart, each neutral and as it stands. Kicks are tried until one that takes it off and one that doesn't lie within 6%. That assumes that a stronger kick never does less, which can fail where the atom runs into others or can take them with it. Where that seemed likely, a weaker kick was tried too.", "limits": "This is one site and one direction, and counts only the first flight. What leaves is taken to be neutral, and the electrons stay in their lowest state that was found. Their total spin is free to change, which a real flight may be too quick for, and would then cost more. There are no vibrations, which would spread the threshold, and no spin–orbit coupling, which would lower it for a heavy open-shell atom. It isn't the ion energy at which sputtering begins, since an ion passes on only part of its energy, and that has to be turned outwards.", "check_against_measurements": "Three thresholds in r²SCAN were checked against electron-beam damage. A threshold's largest part is the energy to free an atom, which was checked by 24 elements' cohesive energies, without zero-point or spin–orbit terms. In r²SCAN those are a mean of 0.36 eV (6%) off, and the differences between elements 0.51 eV (25%), of which 94% have the right sign. The three thresholds meet the marks that were set beforehand, and those differences miss theirs, of 20%. Neither check has a surface of this sort, so it's unchecked.", "slab": "In₄₈F₁₈O₆₃, over 178 Å². The slab was cut from the bulk crystal, with 3 trilayers, of which the lowest is held. Some of the top layer's O were each exchanged for two F, at places that were sought with the learned potential PET-MAD and ranked in r²SCAN+rVV10. That layer is a disordered oxyfluoride, with one F in nine below the plane of its In. Its back is bare and relaxed. The ending has many forms. This is the lowest that a search found in this cell, and an adsorbate may bring about a lower one. The slab's highest filled level lies in its lower half, about 0.3 eV inside the upper half's gap. Its lattice is r²SCAN+rVV10's, from our DFT code. Its free atoms were relaxed in r²SCAN in VASP, to a largest force of 0.03 eV/Å.", "threshold_in_r²SCAN": {"eV": 7.01, "between_eV": [6.824, 7.199], "found": "as the middle of those two kicks, to within 2.7%", "the_O_leaves_just_above_it_as": "O", "ratio_to_the_frozen_removal_energy": 1.08}, "the_kicked_atoms": {"about": "In r²SCAN, before the kick. Bonds are judged by distance, up to 1.25 times the covalent radii's sum, but none is counted between a compound's cations, and only one for an H on a non-metal. Bader's charges scatter by about 0.1 e between like atoms.", "kicked_mass_Da": 16.0, "depth_of_the_O_under_the_highest_atom_Å": 1.27, "bonds_to_the_rest_Å": {"O–In": [2.08, 2.1, 2.11]}, "Bader_charges_e": {"the_kicked_O": -1.2, "mean_of_the_atoms_that_hold_it": {"In": 1.99}}, "the_slab's_gap_on_these_k_points_eV": 1.49}, "frozen_removal_energy": {"about": "The energy to take the kicked atoms far away with every atom frozen, theirs and the slab's, as single points on the r²SCAN structure. The slab and the free atoms are each neutral, and each the lowest that a few starting spins led to. The other methods start from r²SCAN's electronic states, and only rVV10 has long-range dispersion. Nothing relaxes, so it's more than a desorption energy.", "eV": {"r²SCAN": 6.49, "r²SCAN+rVV10": 6.57, "PBEsol": 6.63, "RPBE": 5.79, "HSE06": 6.27}, "the_methods": "agree that it costs energy", "spread_eV": 0.84, "spread_%_of_r²SCAN's": 13.0, "moments_in_r²SCAN_μB": {"free O": 2, "the slab that is left": 0.0}}, "trials_in_r²SCAN": [{"kick_eV": 6.824, "outcome": "the O turned back", "after_fs": 119, "steps_calculated": 56, "highest_rise_Å": 2.75, "gained_by_changes_of_spin_state_eV": 0.09, "drift_of_the_total_energy_%_of_the_kick": 0.8}, {"kick_eV": 7.199, "outcome": "O leaves", "after_fs": 84, "steps_calculated": 46, "highest_rise_Å": 3.31, "kinetic_energy_along_the_normal_eV": 0.3, "binding_that_remains_eV": 0.08, "spare_eV": 0.16, "gained_by_changes_of_spin_state_eV": 0.11, "drift_of_the_total_energy_%_of_the_kick": 0.8}, {"kick_eV": 9.386, "outcome": "O leaves", "after_fs": 44, "steps_calculated": 41, "highest_rise_Å": 3.2, "kinetic_energy_along_the_normal_eV": 2.72, "binding_that_remains_eV": 0.09, "spare_eV": 2.58, "gained_by_changes_of_spin_state_eV": 0.06, "drift_of_the_total_energy_%_of_the_kick": 0.5}], "the_slowest_flight_that_left": {"about": "In r²SCAN, after the kick of 7.199 eV. The rise, the kinetic energy and the pull are along the normal, for the centre of mass of the kicked atoms with any ligands that hung on them, less any that have broken away. Their moment is that within the PAW spheres, which hold only part of it.", "columns": ["fs", "rise_Å", "kinetic_energy_eV", "the_cell's_potential_energy_eV", "pull_back_eV_per_Å", "moment_μB"], "rows": [[5.89, 0.54, 6.28, 0.93, 3.33, 0.0], [12.62, 1.07, 3.99, 3.17, 4.88, 0.0], [19.97, 1.5, 2.07, 4.95, 3.49, 0.57], [32.21, 2.02, 1.12, 5.8, 1.31, 1.25], [47.99, 2.51, 0.62, 6.33, 0.72, 1.38], [68.99, 3.01, 0.36, 6.5, 0.34, 1.49]], "hardest_pull_eV_per_Å": 4.92, "at_a_rise_of_Å": 1.15, "as_O_comes_clear": {"angle_from_the_normal_deg": 35, "kinetic_energy_of_its_sideways_motion_eV": 0.15, "kinetic_energy_of_the_slab_eV": 0.22, "largest_move_of_an_atom_of_the_slab_Å": 0.21}}, "least_energy_of_a_particle_that_could_give_the_kick": {"about": "By the kinematics of one elastic head-on collision, from the r²SCAN threshold. They hold only for one direct hit from behind the atom, as by an electron that has crossed a thin foil, and aren't thresholds for a plasma's ions.", "an_ion_eV": {"He": 11.0, "Ne": 7.11, "Ar": 8.58, "Kr": 13.0, "Xe": 18.1}, "an_electron_keV": 48.8}, "tests_of_the_method": {"The frozen removal energy in r²SCAN on a shifted 2×2 mesh": {"eV": 6.62, "difference_eV": 0.13, "difference_%": 2.0}}, "structure": {"about": "In Å, with atoms counted from 0.", "cell": [[14.324, 0.0, 0.0], [-7.162, 12.405, 0.0], [0.0, 0.0, 22.9]], "symbols": ["O", "O", "O", "O", "O", "O", "O", "O", "O", "O", "O", "O", "In", "In", "In", "In", "In", "In", "In", "In", "In", "In", "In", "In", "In", "In", "In", "In", "O", "O", "O", "O", "O", "O", "O", "O", "O", "O", "O", "O", "O", "O", "O", "O", "O", "O", "O", "O", "O", "O", "O", "O", "In", "In", "In", "In", "In", "In", "In", "In", "In", "In", "In", "In", "In", "In", "In", "In", "O", "O", "O", "O", "O", "O", "O", "O", "O", "O", "O", "O", "O", "O", "O", "O", "O", "O", "O", "O", "O", "O", "F", "O", "In", "In", "In", "In", "In", "In", "In", "In", "In", "In", "In", "In", "In", "In", "In", "In", "O", "F", "O", "F", "F", "O", "O", "F", "F", "F", "F", "F", "F", "F", "F", "F", "F", "F", "F", "F", "F"], "positions": [[1.769, 9.211, 2.0], [-0.072, 6.263, 2.0], [-1.705, 9.331, 2.0], [3.417, 6.01, 2.369], [-3.668, 6.436, 2.37], [0.243, 12.359, 2.369], [1.933, 3.287, 2.508], [9.039, 9.083, 2.508], [10.505, 0.03, 2.508], [7.343, 6.12, 2.468], [8.788, 2.981, 2.468], [5.347, 3.3, 2.468], [3.259, 8.071, 2.965], [6.966, 1.944, 2.857], [-1.804, 5.543, 2.966], [5.36, 5.396, 2.857], [9.152, 5.06, 2.857], [-1.462, 11.191, 2.966], [7.268, 8.181, 3.105], [-0.003, 8.268, 2.784], [3.6, 2.203, 3.105], [10.611, 2.016, 3.104], [-3.327, 8.433, 3.094], [0.326, 2.225, 3.333], [1.802, 11.065, 3.093], [-5.4, 11.005, 3.333], [5.066, 11.575, 3.333], [1.517, 5.307, 3.093], [6.798, 10.41, 3.373], [12.776, 1.308, 3.37], [1.904, 0.682, 3.372], [5.116, 0.781, 3.595], [5.277, 7.579, 3.595], [11.084, 4.04, 3.595], [-3.326, 10.585, 3.854], [3.665, 9.989, 3.854], [-0.346, 4.232, 3.854], [-1.633, 7.364, 4.07], [0.03, 10.132, 4.069], [1.596, 7.308, 4.069], [8.797, 5.146, 4.939], [7.244, 2.191, 4.935], [5.431, 5.051, 4.949], [10.557, 1.812, 5.228], [3.438, 2.37, 5.228], [7.461, 8.168, 5.253], [1.98, 11.611, 5.377], [1.901, 4.915, 5.386], [-3.931, 8.284, 5.385], [0.313, 1.998, 5.52], [-5.605, 11.153, 5.505], [5.315, 11.672, 5.482], [10.513, 4.029, 5.78], [6.875, 10.192, 5.863], [5.363, 1.278, 5.75], [12.585, 1.341, 5.811], [2.057, 0.85, 5.897], [5.608, 7.084, 5.828], [0.006, 4.19, 6.01], [7.158, 4.071, 5.973], [3.561, 10.321, 5.997], [-3.58, 10.287, 5.994], [3.769, 4.294, 6.153], [0.253, 10.482, 6.159], [8.922, 6.934, 6.184], [1.763, 6.998, 6.133], [-2.069, 7.382, 6.135], [8.742, 1.151, 6.142], [-0.283, 6.329, 6.625], [-1.581, 9.47, 6.603], [1.818, 9.056, 6.763], [5.188, 9.047, 6.559], [-1.939, 3.398, 6.586], [-3.222, 12.323, 6.531], [3.797, 6.476, 6.779], [10.79, 5.912, 6.801], [6.849, 0.108, 6.717], [5.467, 3.086, 6.928], [7.083, 5.882, 7.02], [8.915, 3.224, 6.985], [1.84, 0.873, 8.039], [7.199, 10.462, 7.996], [12.797, 0.937, 7.927], [-3.814, 10.158, 8.181], [3.731, 10.783, 8.09], [0.167, 4.06, 8.19], [8.82, 7.528, 8.244], [9.091, 0.816, 8.22], [3.271, 4.162, 8.244], [0.171, 10.57, 8.581], [1.687, 6.513, 8.36], [-2.033, 7.453, 8.55], [-3.608, 12.235, 8.743], [-0.365, 6.175, 8.843], [5.341, 9.491, 8.806], [-1.691, 9.469, 8.788], [1.998, 9.57, 8.975], [-1.577, 2.951, 8.729], [7.146, 0.216, 8.928], [0.131, 0.026, 8.88], [10.525, 6.443, 9.011], [3.769, 6.386, 8.977], [10.925, 0.174, 9.146], [7.401, 5.918, 9.135], [1.691, 3.747, 9.624], [9.136, 2.889, 9.124], [4.916, 3.066, 8.998], [8.786, 9.367, 9.23], [5.221, 1.035, 9.116], [5.342, 5.105, 9.709], [9.253, 4.927, 9.479], [-2.168, 4.948, 9.419], [-2.176, 11.009, 10.081], [3.599, 8.403, 9.513], [11.055, 2.204, 9.68], [3.169, 2.467, 10.339], [5.798, 7.377, 8.656], [7.448, 6.695, 10.946], [0.274, 5.11, 10.553], [-5.401, 11.443, 10.053], [-4.037, 8.252, 10.323], [2.825, 5.341, 10.56], [2.417, 11.277, 10.304], [0.248, 8.192, 9.62], [7.93, 1.529, 10.409], [6.939, 9.278, 10.247], [0.119, 2.054, 9.991], [7.035, 3.515, 9.094], [5.581, 11.677, 10.033]], "held_atoms": [0, 1, 2, 3, 4, 5, 6, 7, 8, 9, 10, 11, 12, 13, 14, 15, 16, 17, 18, 19, 20, 21, 22, 23, 24, 25, 26, 27, 28, 29, 30, 31, 32, 33, 34, 35, 36, 37, 38, 39], "kicked_atoms": [114], "direction_of_the_kick": [0, 0, 1], "moves_of_over_0.2_Å_by_the_end_of_the_trial_at_7.199_eV": {"In 102": [0.02, -0.02, 0.21], "O 114": [-0.23, -0.76, 3.31]}}, "run_times": ["r²SCAN relaxation in VASP (129 atoms): 1,942 s on 32 vCPUs (AMD EPYC).", "single point in VASP (r²SCAN), 6 runs (128 to 129 atoms): 240 to 916 s each on 32 vCPUs (AMD EPYC).", "single points of a free atom or molecule in VASP, in several spin states (r²SCAN) (1 atoms): 37 s on 16 vCPUs (AMD EPYC).", "a leg of a r²SCAN trajectory in VASP, 10 runs (129 atoms): 930 to 6,826 s each on 32 vCPUs (AMD EPYC, Intel Xeon).", "single points in VASP (r²SCAN, r²SCAN+rVV10, PBEsol, RPBE), 2 runs (128 to 129 atoms): 334 to 410 s each on 32 vCPUs (AMD EPYC).", "single points of a free atom or molecule in VASP, in several spin states (r²SCAN, r²SCAN+rVV10, PBEsol, RPBE) (1 atoms): 45 s on 16 vCPUs (AMD EPYC).", "r²SCAN single point in VASP, with Bader's charges by critic2 (129 atoms): 321 s on 32 vCPUs (Intel Xeon).", "single points in VASP (r²SCAN, HSE06), 2 runs (128 to 129 atoms): 1,727 to 1,858 s each on 32 vCPUs (AMD EPYC).", "single points of a free atom or molecule in VASP, in several spin states (r²SCAN, HSE06) (1 atoms): 55 s on 16 vCPUs (AMD EPYC)."]}